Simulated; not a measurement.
{"formula": "Cu2HfTe3", "space_group": "C2/m", "property": "point defect", "of": {"defect": "Hf vacancy"}, "method": {"name": "r²SCAN supercell at one k-point, searched from several starting structures in PBEsol, corrected for its size, and set against HSE06's band edges", "program": "VASP 6.6.1, with our DFT code for the band edges and the permittivity, and pydefect 0.10.1 for the correction", "known_error": "This sort of defect wasn't checked systematically, but donors' levels deeper than 0.1 eV were 0.4 eV from measured ones on average, and anion vacancies' 0.6 eV; formation energies were 0.5 eV off for Schottky and Frenkel pairs, nearly all in halides, and a like calculation of neutral oxygen vacancies was 0.8 eV off."}, "notes": ["Charges from +2 to −4 were calculated, in a supercell of 48 atoms whose images lie 11.0 Å apart. There, at one mean-value k-point, away from Γ, VASP relaxed 51 defect structures with PBEsol, and then, with r²SCAN, the best at each charge that the defect held. A relaxation stops, often at its first step in the second functional, once it is predicted to gain under 4 meV more in the first or 8 meV in the second, and that gain is counted. One that runs out of steps may have up to 50 meV left. The size correction (after Kumagai and Oba) uses a static permittivity of 11 to 22 by axis, from our DFT code's perturbation theory with r²SCAN. That functional gives this crystal a direct gap of only 0.42 eV, so the permittivity is a rough one, from a coarse k-mesh that avoids the points of high symmetry.", "The remaining notes are on the crystal's structure and ground state.", "The ground state's two gaps alone don't show whether spin–orbit coupling has inverted the bands.", "r²SCAN puts Cu's and Ag's filled d levels too high, so such a compound's gap is typically 0.6 to 1.1 eV too narrow, and can close."], "caution": "Some of these results are doubtful; see the notes after them.", "structure": {"cell": {"a": 20.421, "b": 4.079, "c": 7.314, "beta": 98.89}, "sites": [["Cu", "4i", 0.0487, 0, 0.1492], ["Cu", "4i", 0.2859, 0, 0.5752], ["Hf", "4i", 0.3535, 0, 0.9469], ["Te", "4i", 0.0807, 0, 0.8226], ["Te", "4i", 0.2496, 0, 0.2176], ["Te", "4i", 0.4152, 0, 0.6389]], "relaxed_in": "r²SCAN", "starting_structure": "a measured one from the Crystallography Open Database"}, "values": {"host_band_gap_eV": 0.55, "stable_charges": [0, -2], "further_charges_may_be_stable": true, "transition_levels": [{"charges": "0/-2", "above_valence_band_eV": null, "below_conduction_band_eV": null}], "formation_energy_with_fermi_level_at_valence_band_top_eV": {"0": 1.31, "-1": 1.5, "-2": null, "-3": 2.27, "-4": 3.46}, "formation_energy_with_fermi_level_in_mid_gap_eV": null, "growth_for_these_energies": {"favours_the_defect": "most", "chemical_potentials_from_elements_at_0_K_eV": {"Hf": -2.95}, "in_equilibrium_with": ["solid CuTe from our own calculations", "solid HfTe₅ from the Materials Project"]}, "opposite_growth": {"chemical_potentials_from_elements_at_0_K_eV": {"Hf": -2.25}, "in_equilibrium_with": ["elemental Cu", "solid HfTe₂ from the Materials Project"], "adds_to_formation_energy_eV": 0.7}, "capture_of_a_carrier": {"charge_before": 0, "captures": "electron", "zero_phonon_line_eV": 0.36, "relaxation_energy_eV": 0.8, "mean_phonon_energy_meV": 7, "huang_rhys_factor": 110.9, "classical_barrier_to_nonradiative_capture_eV": 0.06, "emission_peak_if_radiative_eV": null, "emission_width_at_300_K_eV": null}}, "ground_state": {"method": "r²SCAN", "program": "our DFT code", "energy_above_hull_meV_per_atom": 0, "magnetic_order": "none"}, "notes_on_the_results": {"notes": ["Aligned by the mean electrostatic potential, HSE06's valence-band top lies 0.30 eV below r²SCAN's, and its conduction-band bottom 0.03 eV above r²SCAN's, whose gap is 0.21 eV with the supercell's settings. These values leave out spin–orbit coupling, which narrows the ground state's gap by 0.10 eV. Unless it is said below, a deep level stays put while those edges move, so its depth changes by that edge's shift.", "At a charge of −2, its 6 nearest Te (at first 2.74 to 3.12 Å away) move by up to 0.2 Å inwards, and its 3 nearest Cu (at first 2.85 to 3.01 Å away) move by up to 0.2 Å outwards and 0.1 Å inwards. At a charge of 0, one Te atom nearby moves 1.8 Å towards the site, and then has 3 Cu at 2.70 to 2.97 Å and 2 Te at 2.94 Å.", "At a charge of 0 the defect can capture an electron from the conduction-band bottom, which frees 0.36 eV. The atoms then move, by 17.7 amu^½ Å in mass-weighted distance, and give 0.80 eV to phonons, which is more than that, so it gives off no light. By the forces that set off that motion, the phonons' mean energy is 7 meV, and so the Huang–Rhys factor is 111. The two states' parabolas cross 0.06 eV up, which is the classical barrier to capture without light. Any error in HSE06's gap passes into these energies. This capture is at the level (0/−1), 0.19 eV above the valence-band top and 0.36 eV below the conduction-band bottom. That isn't among the levels above, since the state at a charge of −1 misses being stable by 0.05 eV where it comes nearest. In that state, with one unpaired electron and 47% of the atoms' spin on two Te and one Cu, its 6 nearest Te (at first 2.74 to 3.12 Å away) move by up to 0.1 Å outwards and 0.3 Å inwards, and its 3 nearest Cu (at first 2.85 to 3.01 Å away) move by up to 0.3 Å outwards and 0.2 Å inwards. Stiff modes rule the phonons' mean energy, so the Huang–Rhys factor is a lower bound. In our tests in GaN, this method's emission peaks were 0.15 to 0.9 eV too low.", "At a charge of −2 or above, the vacancy's holes can bond the anions around it in many ways. So further starting structures brought those anions together, or moved one towards the empty site. The most promising new structures, if any, were also relaxed in r²SCAN, and count where it finds them clearly lower. A still lower one isn't ruled out. Not every starting structure settled in the search for a distortion that traps a hole at a charge of −2, so a lower state at a charge of −1 may have been missed.", "With the Fermi level at the conduction-band bottom, Cu on Hf's site and a distant vacancy of Cu together cost 0.5 eV less, so there this vacancy may turn into such a pair.", "These numbers aren't settled, and are only for information. With the Fermi level at the valence-band top, the formation energy came out at 1.58 eV at a charge of −2. Counted from the valence-band top, the runs put the level (0/−2) at 0.13 eV. In mid-gap the formation energy came out at 1.03 eV.", "With the Fermi level at the valence-band top, the formation energy is 3.86 eV at a charge of +2 and 3.27 eV at +1. By these runs those charges are never stable, and in a larger cell the defect may not keep them.", "The energy at a charge of −2 and the levels beside it aren't settled, since they turn on whether one of its orbitals shifts with a band edge from r²SCAN to HSE06. The size correction reaches 2.6 eV, so the energy at a charge of −3 and −4 is less sure. Only the nearest neighbours are listed, so longer bonds may be left out."]}, "run_times": {"this_property": ["Our DFT code, r²SCAN single point (12 atoms, 36 k-points): 8 s on 4 vCPUs (AMD EPYC 9R45).", "Our DFT code, HSE06 single point with band energies, 3 runs (12 atoms, 64 k-points): from 3.5 min (bands at 3 k-points) to 6.2 min (bands at 10 k-points) on 16 vCPUs (AMD EPYC), summing to 15 min.", "Our DFT code, HSE06 single point (12 atoms, 64 k-points): 3.0 min on 16 vCPUs (AMD EPYC).", "Our DFT code, r²SCAN single point with band energies (12 atoms, 80 k-points, bands at 4 k-points): 13 s on 4 vCPUs (Intel Xeon 6975P-C).", "Our DFT code, r²SCAN DFPT permittivity and Born charges with their ground state (12 atoms, 36 k-points): 3.2 min on 16 vCPUs (AMD EPYC).", "Our DFT code, r²SCAN DFPT Γ-point phonons with their ground state (12 atoms, 36 k-points): 29 min on 16 vCPUs (Intel Xeon).", "pydefect, finite-size charge corrections, 48 runs: 2 to 4 s each on 4 vCPUs, summing to 2.0 min.", "Its runs, timed or not, include those on the perfect crystal, and any on an element, but not those behind its hull of competing phases."]}}